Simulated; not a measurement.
{"reaction": "[FeCl₃(H₂O)₃]⁻ + Cl⁻ ⇌ [FeCl₄]²⁻ + 3 H₂O", "what": "Binding of Cl⁻, to give Fe(II) with 4 × chloride, at a net charge of −2", "ligand": {"name": "chloride", "as_a_neutral_molecule": "HCl", "SMILES_without_its_movable_protons,_and_with_its_donors_numbered": "[Cl-:1]"}, "about": "An equilibrium in water at 25 °C and infinite dilution, of the sort that decides what wet etches, cleans and polishes dissolve and keep in solution. A complex here has one central atom, and is given in its lowest form found, with whatever number of bound waters that has. Ions and ligands are crossed to fill series, so many of these species would really precipitate, polymerise or react further, or form too slowly to be seen, and none of that is considered.", "series": ["Binding of Cl⁻, to give M(II) with 4 × chloride, at a net charge of −2", "Binding of L, with a charge of −1, to give Fe(II) with 4 × L, at a net charge of −2", "Binding of Cl⁻, to give Fe(II) with n × chloride, at a net charge of +2 − n"], "method": {"solvent": "There are two models of the water, both inside a continuum. The fuller one gives each solute 12 explicit outer waters, beyond any that are bound to its centre. The other has no outer waters. The continuum has no hydrogen bonds, and hydrates small or highly charged ions too weakly, so without outer waters a reaction that neutralises charge is often too favourable by many powers of ten.", "structures": "The learned potential OrbMol-v2, with a cheap continuum and corrections from DFT, searched the number of bound waters, the donors, the protons' places, the shape and the conformation. The lowest forms were then relaxed in B3LYP-D4 by PySCF, in C-PCM water with SMD's radii, with def2-SVP on H to F, def2-TZVP on heavier atoms (less the main groups' f functions), and diffuse functions on N, chalcogens and halogens. They were ranked by their free energy in ωB97M-V, the main method, less 8 kJ/mol for each bound water, which is our estimate of its gain from outer waters. The lowest was given outer waters, as were any close second and any likely form with one or two more bound waters, which may last only among outer ones. The lowest of those was then taken, by that method and the potential's vibrations, or by DFT's own where those were in doubt. It's used in every method. The model with no outer waters uses the form from which that cluster was begun, which needn't be its own lowest. Except under its clusters, a species is described below as it is with no outer waters.", "outer_waters": "The learned potential searched about 250 arrangements of the outer waters on that form, and B3LYP-D4 relaxed the whole of the likeliest cluster in which the solute keeps its protons and ligands. Its vibrations are from one-sided differences of DFT's forces, less the potential's estimate of their anharmonic error. A solute X has the chemical potential of X(H₂O)₁₂, less that of (H₂O)₁₂ at a twelfth of the liquid's concentration. One minimum so stands for the liquid's many arrangements. Bound waters may come off as it relaxes, which leaves more than 12 outer ones, and those further ones are subtracted at water's own chemical potential. The solute's conformation isn't searched again among the waters, so it may keep an inner hydrogen bond that they would really open. A free ligand, or an ion with only water's ligands, usually has the mean of two or three independent searches. Any CCSD(T) value with outer waters is ωB97M-V's, plus what CCSD(T) changes in the reaction without them, in which each proton is for this counted as H₃O⁺ less H₂O. There is none if a species has another form among the waters.", "free_energies": "All methods share the terms for nuclear motion: a rigid rotor with B3LYP-D4's unscaled harmonic vibrations, from differences of its forces, with Grimme's free-rotor entropy for modes under about 100 cm⁻¹. Small imaginary wavenumbers, which waters' nearly free turns often give, count as real. The terms include the spin's multiplicity and the symmetry number, which for a complex and its clusters is that of its donors on the nearest ideal polyhedron, halved if it's chiral and its ligand isn't. A linear complex has the whole molecule's, if that is larger. Other forms, conformers and orbital degeneracy aren't counted. Solutes are at 1 mol/L, and water is the pure liquid.", "stand_ins": "So it searched again, with a closed-shell element standing in for the centre, for the forms and outer waters of [FeCl₃(H₂O)₂]⁻, and for the forms and outer waters of [FeCl₄]²⁻. DFT relaxed both results with the real element, and the second was taken if it was clearly lower or a new form.", "energies": "Final energies are single points by PySCF, in the def2-TZVPD basis with density fitting, in SMD's continuum of water at 25 °C, with SMD18's radii for Br and I and at least 2 Å for each metal. Elements past Kr have def2's scalar-relativistic core potentials, and there is no other relativity, no spin–orbit coupling and no counterpoise correction. The second continuum is C-PCM, with 1.2 times the van der Waals radii (1.32 Å for H, and at least 2.4 Å for metals) and no surface tensions. The values in a vacuum are on the same structures. There most ions with two or more negative charges don't bind their last electrons, which only the basis holds in. Open shells are unrestricted. Several fillings of the centre's open shell were tried where its levels lie close.", "water": "With outer waters, a water molecule's chemical potential is the step from (H₂O)₁₂ to (H₂O)₁₃, by the means of about 16 searches of each. Without them, it's that of one molecule in the continuum, at 55.34 mol/L.", "properties": "Charges, spins and Wiberg's bond orders are of ωB97M-V's orbitals in SMD, in intrinsic atomic orbitals that are built on the free atoms' Hartree–Fock orbitals. The frontier levels are that calculation's too, where the lowest empty one is often a diffuse state, and the dipole is about the centre of mass.", "tests": "Of 464 species that were searched again with twice the starts, 13 came out over 14 kJ/mol lower with outer waters, which is 2.5 powers of ten in a constant, and 13 as much higher. The largest fall was 25 kJ/mol. Of 925 searches of outer waters on ions that had several, 1 ended over 25 kJ/mol above their middle one, or the lower of two. Such a stray is left out, but wouldn't be noticed in a complex with a ligand, which nearly always has only one. In 189 reactions with no outer waters, ωB97M-V/def2-QZVPPD was 2.9 kJ/mol from the main method on average (4.2% of their free energies' mean size). In 189 reactions with no outer waters, ωB97M-V by Psi4 was 0.9 kJ/mol from the main method on average (1.3% of their free energies' mean size).", "runs": "The runs below include those on rival forms, whose warnings needn't apply to the forms that are used."}, "results": [{"model": "with 12 outer waters", "equation": "[FeCl₃(H₂O)₃]⁻ + Cl⁻ ⇌ [FeCl₄]²⁻ + 3 H₂O", "known_error": "Against 553 binding constants that were measured, or follow from measured constants, ωB97M-V's values with 12 outer waters were 2.5 powers of ten off on average (50% of their mean size), with a mean error of +1.8. The other methods' average misses were: PBE0-D3(BJ) 3.3, r²SCAN-D4 2.9, CCSD(T) 2.5 (on 131). Between like-charged cases that differ only in the ion or the ligand, the 2741 changes were off by 67% of their measured mean size, and 92% of the 1754 of a power of ten or more had the right sign. Within one oxidation state, the 2708 changes were off by 67% of their measured mean size, and 92% of the 1736 of a power of ten or more had the right sign. The check of ωB97M-V, whose marks were 2 powers of ten, 50% and 85%, was missed. For the 270 with a ligand that we class, like this one, as binding by one donor, the mean error was +0.3, with a standard deviation of 1.9. For the 12 with this case's charges, the mean error was −0.8, with a standard deviation of 2.0. For the 8 with this ion, the mean error was +4.6, with a standard deviation of 3.8. For the 39 with this ligand, the mean error was −1.0, with a standard deviation of 2.0.", "scatter": "Independent searches of one solute's outer waters scatter by about 6 kJ/mol, which here is a standard deviation of about 1.5 in the value.", "log₁₀ K of binding": {"ωB97M-V": -6.5, "PBE0-D3(BJ)": -2.8, "r²SCAN-D4": -5.3}, "agreement": "The 3 methods agree in sign, and span 3.7, or 57% of ωB97M-V's value. They share the structures and the model of the water, whose errors aren't in that spread."}, {"model": "with no outer waters", "equation": "[FeCl₃(H₂O)₂]⁻ + Cl⁻ ⇌ [FeCl₄]²⁻ + 2 H₂O", "known_error": "Against 553 binding constants that were measured, or follow from measured constants, ωB97M-V's values with no outer waters were 9.3 powers of ten off on average (185% of their mean size), with a mean error of +9.3. The other methods' average misses were: PBE0-D3(BJ) 10.0, r²SCAN-D4 10.1, LC-ωPBE-D3(BJ) 10.4, CCSD(T) 9.1 (on 188). Between like-charged cases that differ only in the ion or the ligand, the 2741 changes were off by 121% of their measured mean size, and 93% of the 1754 of a power of ten or more had the right sign. Within one oxidation state, the 2708 changes were off by 120% of their measured mean size, and 93% of the 1736 of a power of ten or more had the right sign. The check of ωB97M-V, whose marks were 2 powers of ten, 50% and 85%, was missed. For the 270 with a ligand that we class, like this one, as binding by one donor, the mean error was +6.9, with a standard deviation of 5.1. For the 12 with this case's charges, the mean error was +3.5, with a standard deviation of 5.4. For the 8 with this ion, the mean error was +8.9, with a standard deviation of 8.7. For the 39 with this ligand, the mean error was +8.3, with a standard deviation of 4.2.", "log₁₀ K of binding": {"ωB97M-V": 5.2, "PBE0-D3(BJ)": 6.5, "r²SCAN-D4": 5.9, "LC-ωPBE-D3(BJ)": 6.9}, "agreement": "The 4 methods agree in sign, and span 1.7, or 33% of ωB97M-V's value. They share the structures and the model of the water, whose errors aren't in that spread.", "in_another_continuum": {"ωB97M-V in C-PCM": 2.9}}], "free_energy's_parts_kJ_per_mol": {"ωB97M-V energy in a vacuum": 246.9, "ωB97M-V SMD solvation": -248.1, "B3LYP-D4 nuclear motion, with spin and symmetry": -28.5, "total with no outer waters": -29.6, "ωB97M-V change to the model with outer waters": 66.7, "total with 12 outer waters": 37.1}, "species": [{"species": "[FeCl₃(H₂O)₂]⁻", "spin": "quintet", "spins_tried": ["quintet"], "ωB97M-V_⟨S²⟩": 6.007, "coordination_number": 5, "shape": "trigonal bipyramidal", "opposite_each_other": ["H₂O and H₂O"], "bonds_to_the_centre": [{"donor": "Cl", "B3LYP-D4_lengths_Å": [2.318, 2.387, 2.388], "ωB97M-V_bond_orders": [0.36, 0.29, 0.29]}, {"donor": "H₂O", "B3LYP-D4_lengths_Å": [2.259, 2.261], "ωB97M-V_bond_orders": [0.12, 0.12]}], "ωB97M-V_charges_e": {"Fe": 1.28, "Cl, on average": -0.79, "H₂O, on average": 0.05}, "ωB97M-V_spin_on_the_centre": 3.74, "most_positive_proton": {"on": "O", "ωB97M-V_charge_e": 0.418, "B3LYP-D4_bond_length_Å": 0.972}, "ωB97M-V_levels_eV": {"highest filled": -8.359, "lowest empty": 0.637}, "ωB97M-V_dipole_D": 3.77, "ωB97M-V_SMD_solvation_energy_kJ_per_mol": -242.3, "B3LYP-D4_zero_point_energy_kJ_per_mol": 132.9, "symmetry_number": 6, "searched": {"relaxations by the learned potential": 704, "constitutions ranked by DFT": 22, "forms that DFT began to relax": 18}, "other_forms": [{"form": "[FeCl₃(H₂O)]⁻", "spin": "quintet", "shape": "tetrahedral", "donors": {"Cl": 3, "H₂O": 1}, "free_energy_above_it_with_no_outer_waters_kJ_per_mol": {"ωB97M-V": -4.0, "PBE0-D3(BJ)": -9.3, "r²SCAN-D4": -5.9, "LC-ωPBE-D3(BJ)": -10.8}}, {"form": "[FeCl₃(H₂O)₃]⁻", "spin": "quintet", "shape": "octahedral", "donors": {"Cl": 3, "H₂O": 3}, "free_energy_above_it_with_no_outer_waters_kJ_per_mol": {"ωB97M-V": 17.7, "PBE0-D3(BJ)": 24.2, "r²SCAN-D4": 21.2, "LC-ωPBE-D3(BJ)": 25.6}}], "forms_compared_with_outer_waters": {"about": "Each is from its own search, and as DFT left it. Their free energies are by ωB97M-V and the learned potential's vibrations, and are unsure by about 10 kJ/mol. ", "forms": [{"form": "[FeCl₃(H₂O)₃]⁻", "spin": "quintet", "shape": "octahedral", "donors": {"Cl": 3, "H₂O": 3}, "free_energy_kJ_per_mol": 0}, {"form": "[FeCl₃(H₂O)₂]⁻", "spin": "quintet", "shape": "trigonal bipyramidal", "donors": {"Cl": 3, "H₂O": 2}, "free_energy_kJ_per_mol": 23}, {"form": "[FeCl₃(H₂O)]⁻", "spin": "quintet", "shape": "tetrahedral", "donors": {"Cl": 3, "H₂O": 1}, "free_energy_kJ_per_mol": 23}]}, "its_clusters_with_outer_waters": [{"its_form_in_this_cluster": {"form": "[FeCl₃(H₂O)₃]⁻", "spin": "quintet", "shape": "octahedral", "donors": {"Cl": 3, "H₂O": 3}}, "hydrogen_bonds_given_to_the_outer_waters": 6, "hydrogen_bonds_taken_from_them": 9, "ωB97M-V_charge_on_them_e": -0.09, "B3LYP-D4_bonds_to_the_centre_Å": {"Cl": [2.517, 2.603, 2.611], "H₂O": [2.118, 2.125, 2.241]}, "ωB97M-V_chemical_potential_less_that_with_no_outer_waters_kJ_per_mol": -22.0}]}, {"species": "Cl⁻", "spin": "singlet", "ωB97M-V_most_negative_donor's_charge_e": -1.0, "ωB97M-V_levels_eV": {"highest filled": -8.9, "lowest empty": 2.17}, "ωB97M-V_dipole_D": 0.0, "ωB97M-V_SMD_solvation_energy_kJ_per_mol": -269.7, "B3LYP-D4_zero_point_energy_kJ_per_mol": 0.0, "symmetry_number": 1, "its_clusters_with_outer_waters": [{"hydrogen_bonds_given_to_the_outer_waters": 0, "hydrogen_bonds_taken_from_them": 4, "ωB97M-V_charge_on_them_e": -0.25, "ωB97M-V_chemical_potential_less_that_with_no_outer_waters_kJ_per_mol": -32.2}, {"hydrogen_bonds_given_to_the_outer_waters": 0, "hydrogen_bonds_taken_from_them": 4, "ωB97M-V_charge_on_them_e": -0.27, "ωB97M-V_chemical_potential_less_that_with_no_outer_waters_kJ_per_mol": -30.5}, {"hydrogen_bonds_given_to_the_outer_waters": 0, "hydrogen_bonds_taken_from_them": 4, "ωB97M-V_charge_on_them_e": -0.26, "ωB97M-V_chemical_potential_less_that_with_no_outer_waters_kJ_per_mol": -31.9}]}, {"species": "[FeCl₄]²⁻", "spin": "quintet", "spins_tried": ["quintet"], "ωB97M-V_⟨S²⟩": 6.008, "coordination_number": 4, "shape": "tetrahedral", "bonds_to_the_centre": [{"donor": "Cl", "B3LYP-D4_lengths_Å": [2.357, 2.358, 2.358, 2.358], "ωB97M-V_bond_orders": [0.32, 0.32, 0.31, 0.31]}], "ωB97M-V_charges_e": {"Fe": 1.23, "Cl, on average": -0.81}, "ωB97M-V_spin_on_the_centre": 3.73, "ωB97M-V_levels_eV": {"highest filled": -7.995, "lowest empty": 0.859}, "ωB97M-V_dipole_D": 0.02, "ωB97M-V_SMD_solvation_energy_kJ_per_mol": -698.4, "B3LYP-D4_zero_point_energy_kJ_per_mol": 8.7, "B3LYP-D4_symmetric_stretch_of_the_bonds_to_the_centre_cm⁻¹": 247, "symmetry_number": 12, "searched": {"relaxations by the learned potential": 704, "constitutions ranked by DFT": 14, "forms that DFT began to relax": 6}, "B3LYP-D4_harmonic_wavenumbers_cm⁻¹": "52 82 92 94 107 247 252 252 281", "B3LYP-D4_atoms_Å": "Fe 0.000 0.000 0.000; Cl -1.662 1.503 0.732; Cl -0.893 -1.120 -1.873; Cl 0.575 -1.519 1.708; Cl 1.986 1.137 -0.569", "its_clusters_with_outer_waters": [{"hydrogen_bonds_given_to_the_outer_waters": 0, "hydrogen_bonds_taken_from_them": 10, "ωB97M-V_charge_on_them_e": -0.46, "B3LYP-D4_bonds_to_the_centre_Å": {"Cl": [2.341, 2.345, 2.37, 2.373]}, "ωB97M-V_chemical_potential_less_that_with_no_outer_waters_kJ_per_mol": -4.9}], "the_first_cluster's_B3LYP-D4_atoms_Å": "Fe 0.000 0.000 0.000; Cl -1.653 0.523 1.620; Cl -1.305 -0.710 -1.814; Cl 1.475 -1.449 1.097; Cl 1.417 1.659 -0.927; O 2.402 3.075 1.783; H 2.191 2.764 0.881; H 2.731 2.259 2.234; O -1.516 7.405 1.593; H -0.590 7.678 1.511; H -1.510 6.437 1.393; O 0.969 1.220 4.843; H 0.499 0.385 4.613; H 0.533 1.907 4.299; O 3.045 0.718 3.068; H 2.638 0.061 2.471; H 2.362 0.864 3.767; O 3.270 -0.666 -2.390; H 2.804 0.065 -1.948; H 2.562 -1.326 -2.565; O -3.656 2.879 0.591; H -3.010 3.598 0.791; H -3.246 2.094 0.999; O -1.593 4.710 1.048; H -1.197 4.511 0.162; H -1.050 4.205 1.697; O -0.132 3.090 2.846; H -0.549 2.294 2.458; H 0.775 3.116 2.447; O -2.788 2.304 -1.991; H -3.180 2.458 -1.098; H -2.389 1.416 -1.942; O -0.698 4.053 -1.473; H -1.442 3.460 -1.743; H 0.043 3.431 -1.334; O -0.211 -1.171 3.955; H -0.883 -0.745 3.389; H 0.452 -1.465 3.302; O 1.193 -2.501 -2.847; H 0.396 -1.995 -2.587; H 1.075 -2.669 -3.795"}], "run_times": ["a search by a learned potential (OrbMol-v2, with a cheap continuum), with single points by B3LYP-D4 in C-PCM water in PySCF, 3 runs (3 to 13 atoms): 18 to 101 s each on 8 vCPUs (AMD EPYC, Intel Xeon).", "relaxation of the likeliest forms by B3LYP-D4 in C-PCM water, in PySCF, 8 runs (5 to 13 atoms): 45 to 1,346 s each on 8 vCPUs (AMD EPYC, Intel Xeon).", "a search by a learned potential (OrbMol-v2, with a cheap continuum), with single points and forces by B3LYP-D4 in C-PCM water in PySCF, 2 runs (11 to 13 atoms): 164 to 346 s each on 8 vCPUs (AMD EPYC, Intel Xeon).", "a search by a learned potential (OrbMol-v2, with a cheap continuum and a closed-shell stand-in for the centre), with single points by B3LYP-D4 in C-PCM water in PySCF, 2 runs (10 to 11 atoms): 79 to 118 s each on 8 vCPUs (AMD EPYC).", "a search by a learned potential (OrbMol-v2, with a cheap continuum and a closed-shell stand-in for the centre), with single points and forces by B3LYP-D4 in C-PCM water in PySCF, 2 runs (11 to 13 atoms): 178 to 322 s each on 8 vCPUs (AMD EPYC, Intel Xeon).", "relaxation of the likeliest forms by B3LYP-D4 in C-PCM water, in PySCF (3 atoms): 17 s on 4 vCPUs (AMD EPYC).", "vibrations by B3LYP-D4 in C-PCM water, in PySCF, 3 runs (3 to 7 atoms): 5 to 225 s each on 4 vCPUs (AMD EPYC, Intel Xeon).", "def2-TZVPD single points in PySCF, in four functionals in SMD water, and in ωB97M-V also in C-PCM and a vacuum, 9 runs (1 to 13 atoms): 9 to 322 s each on 4 vCPUs (AMD EPYC).", "vibrations by B3LYP-D4 in C-PCM water, in PySCF, 2 runs (10 to 13 atoms): 158 to 275 s each on 16 vCPUs (AMD EPYC, Intel Xeon).", "a search for forms with more bound waters by a learned potential (OrbMol-v2, with a cheap continuum), with single points by B3LYP-D4 in C-PCM water in PySCF, 2 runs (11 to 13 atoms): 40 to 52 s each on 8 vCPUs (AMD EPYC).", "a search of outer waters by a learned potential (OrbMol-v2, with a cheap continuum), 8 runs (37 to 49 atoms): 419 to 1,127 s each on 32 vCPUs (AMD EPYC).", "relaxation with outer waters by B3LYP-D4 in C-PCM water, in PySCF, 13 runs (37 to 49 atoms): 310 to 2,795 s each on 16 vCPUs (AMD EPYC, Intel Xeon).", "a search of outer waters by a learned potential (OrbMol-v2, with a cheap continuum), with a closed-shell stand-in for the centre, 5 runs (41 to 49 atoms): 510 to 769 s each on 32 vCPUs (AMD EPYC, Intel Xeon).", "def2-TZVPD single points in PySCF, in three functionals in SMD water, 5 runs (41 to 49 atoms): 847 to 1,476 s each on 16 vCPUs (AMD EPYC, Intel Xeon).", "vibrations with outer waters by B3LYP-D4 in C-PCM water, in PySCF, 8 runs (37 to 49 atoms): 642 to 2,444 s each on 32 vCPUs (AMD EPYC, Intel Xeon).", "single point by B3LYP-D4 in C-PCM water, in PySCF (1 atoms): 11 s on 4 vCPUs (AMD EPYC).", "def2-TZVPD single points in PySCF, in three functionals in SMD water, 3 runs (37 atoms): 535 to 639 s each on 8 vCPUs (AMD EPYC, Intel Xeon)."]}